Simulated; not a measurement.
{"formula": "Ni5Ir", "space_group": "Cmmm", "property": "Mössbauer parameters", "of": {"nucleus": "193Ir"}, "method": {"name": "r²SCAN", "program": "dft", "known_error": "These runs use the DFT code's usual PAW data, as the ground state did."}, "notes": ["The hyperfine field rests on the calculated magnetic order, leaves out its orbital and dipolar parts, which can be as large, and isn't given as a value. It has hardly been tested at this nucleus, and may be several times off.", "Spin–orbit coupling is left out, which can move the gradients at and beside Ir. In our tests it moved some heavy elements' by next to nothing, and Bi's in Bi₂Se₃ by over half.", "The gradients are those of the magnetic state, whose order, uneven filling of the orbitals or slight distortion can give a site a gradient or an asymmetry that the structure's symmetry forbids.", "The remaining notes are on the crystal's structure and ground state.", "The magnetic orders were compared without spin–orbit coupling, which is strong on Ir, and can change which is lowest.", "r²SCAN can give a metal moments that are too large, or that the real one lacks, and can choose the wrong order."], "structure": {"cell": {"a": 3.575, "b": 10.652, "c": 3.554}, "sites": [["Ni", "2a", 0, 0, 0], ["Ni", "4i", 0, 0.3295, 0], ["Ni", "4j", 0, 0.1679, 0.5], ["Ir", "2c", 0.5, 0, 0.5]], "relaxed_in": "r²SCAN", "starting_structure": "a calculated one from the Alexandria database"}, "values": {"sites": {"Ir": {"isomer_shift_mm_per_s": 0.77, "quadrupole_splitting_mm_per_s": -0.39, "Vzz_1e21_V_per_m2": -2.41, "asymmetry": 0.54, "Vzz_axis": "along b", "contact_hyperfine_field_T": null}}}, "ground_state": {"method": "r²SCAN", "program": "dft", "energy_above_hull_meV_per_atom": 23, "magnetic_order": "ferromagnetic"}, "notes_on_the_results": {"notes": ["The parameters are for atoms at rest. Velocities are for the γ ray of 73 keV. The splitting has the sign of eQVzz, for the ground level's tabulated quadrupole moment Q of +751 mb (Stone, IAEA, INDC(NDS)-0833, 2021).", "At Ir the calculation gives a contact hyperfine field of −62.7 T, counted as positive along the crystal's net spin moment.", "By Löwdin's projections in the DFT code, Ir's d orbitals hold 8.13 electrons, and dxy + dx²−y² − (dxz + dyz)/2 − dz² is −0.01, with z along the axis of Vzz. These counts move charge from anions to cations, so they compare only between sites with like neighbours, and to about 0.03 electron. A positive imbalance makes Vzz more positive, but uneven p orbitals, which aren't counted, often outweigh it.", "The isomer shift is against Ir metal, from the density at the nucleus by a straight line that is fitted to the measured shifts of 7 sites. So few sites make the known error itself unsure, and five of them are complex ions, which we calculated in salts of our own choice.", "The remaining notes are on the crystal's structure and ground state.", "Another structure of this formula, one from Alexandria in space group C2/m, lies 9 meV per atom below the crystal."]}, "run_times": {"this_property": ["r²SCAN single point with electric field gradients (6 atoms, 5,760 k-points, spin-polarised): 2.2 min on 16 vCPUs (Intel Xeon).", "r²SCAN single point with electric field gradients on a coarser k-mesh as a check, 3 runs (6 atoms, 2,700 k-points, spin-polarised): 2.0 to 4.7 min each on 4 vCPUs (Intel Xeon), summing to 9.8 min.", "r²SCAN search for the lowest filling of the orbitals with electric field gradients on a coarser k-mesh as a check (6 atoms, 2,700 k-points, spin-polarised): 3.7 min on 4 vCPUs (Intel Xeon).", "r²SCAN single point (6 atoms, 1,344 k-points, spin-polarised): 90 s on 4 vCPUs (AMD EPYC).", "Together these used 95 vCPU-minutes."]}}